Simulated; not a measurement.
{"formula": "C14H13Cl2NO2S", "space_group": "P-1", "property": "Bader charges", "method": {"name": "r²SCAN+rVV10, with Bader's analysis of the density", "program": "our DFT code", "known_error": "In our tests on over 100 crystals, our DFT code's and VASP's mean charges of an element differed by 0.01 e in the median, and by about 0.3 e at most, in perchlorates, where our DFT code's match a calculation with all the electrons."}, "notes": ["Sites are numbered by element in the order of the structure's list, and are given only where an element's atoms differ by 0.05 e or more.", "A Bader charge is not an oxidation state: in a salt it's usually smaller, and in an alloy it also counts how the atoms share the space.", "Our own script averages the atoms' charges, and gives any maximum of the density on a bond between two like atoms of a non-metal or metalloid to those atoms.", "The remaining notes are on the crystal's structure and ground state.", "In a crystal of molecules, the gap in r²SCAN+rVV10 was typically 35 to 45% narrower than by G₀W₀ in our tests."], "structure": {"cell": {"a": 8.069, "b": 8.228, "c": 10.402, "alpha": 86.15, "beta": 88.26, "gamma": 85.66}, "sites": [["C", "2i", 0.0281, 0.2822, 0.0947], ["C", "2i", 0.0639, 0.0316, 0.8339], ["C", "2i", 0.1008, 0.0055, 0.1669], ["C", "2i", 0.1491, 0.1606, 0.1305], ["C", "2i", 0.1393, 0.7488, 0.9046], ["C", "2i", 0.1846, 0.6778, 0.5786], ["C", "2i", 0.183, 0.9073, 0.8688], ["C", "2i", 0.2392, 0.173, 0.5434], ["C", "2i", 0.2879, 0.369, 0.3529], ["C", "2i", 0.3659, 0.6608, 0.6096], ["C", "2i", 0.3521, 0.2681, 0.4554], ["C", "2i", 0.3935, 0.4478, 0.2668], ["C", "2i", 0.4351, 0.5676, 0.7159], ["C", "2i", 0.4767, 0.7424, 0.5273], ["H", "2i", 0.0634, 0.4039, 0.0659], ["H", "2i", 0.0991, 0.1544, 0.8098], ["H", "2i", 0.1091, 0.7386, 0.6527], ["H", "2i", 0.1363, 0.5586, 0.5708], ["H", "2i", 0.1675, 0.7489, 0.4872], ["H", "2i", 0.1462, 0.2545, 0.5902], ["H", "2i", 0.155, 0.3832, 0.3383], ["H", "2i", 0.2787, 0.1857, 0.1277], ["H", "2i", 0.1718, 0.0909, 0.4889], ["H", "2i", 0.3081, 0.1001, 0.6182], ["H", "2i", 0.3637, 0.6592, 0.9817], ["H", "2i", 0.3433, 0.5202, 0.1844], ["H", "2i", 0.4263, 0.8174, 0.4457], ["O", "2i", 0.1633, 0.4262, 0.7923], ["O", "2i", 0.4215, 0.361, 0.9166], ["N", "2i", 0.2596, 0.6217, 0.9421], ["S", "2i", 0.3145, 0.4765, 0.8416], ["Cl", "2i", 0.2507, 0.8511, 0.2112], ["Cl", "2i", 0.3882, 0.9532, 0.8694]], "relaxed_in": "r²SCAN+rVV10", "starting_structure": "a measured one from the Crystallography Open Database"}, "values": {"mean_charges_e": {"C": 0.02, "H": 0.09, "O": -1.38, "N": -1.38, "S": 3.1, "Cl": -0.23}, "charges_of_unlike_sites_e": {"C1": 0.0, "C2": 0.05, "C3": 0.04, "C4": 0.03, "C5": 0.42, "C6": -0.01, "C7": 0.06, "C8": -0.02, "C9": -0.02, "C10": 0.01, "C11": -0.01, "C12": -0.02, "C13": -0.21, "C14": -0.02, "H1": 0.1, "H2": 0.14, "H3": 0.03, "H4": 0.04, "H5": 0.03, "H6": 0.04, "H7": 0.06, "H8": 0.1, "H9": 0.02, "H10": 0.04, "H11": 0.48, "H12": 0.09, "H13": 0.05}, "mean_basin_volumes_Å3": {"C": 10.3, "H": 6.3, "O": 17.6, "N": 13.0, "S": 5.9, "Cl": 29.1}}, "ground_state": {"method": "r²SCAN+rVV10", "program": "our DFT code", "energy_above_hull_meV_per_atom": 249, "magnetic_order": "none"}, "notes_on_the_results": {"notes": ["The remaining notes are on the crystal's structure and ground state.", "Its volume ends 7% smaller than in the measured structure from which it began. The calculation leaves out thermal and zero-point expansion."]}, "run_times": {"this_property": ["Our DFT code, r²SCAN+rVV10 single point with Bader charges (66 atoms, 64 k-points): 43 s on 16 vCPUs (AMD EPYC)."]}}